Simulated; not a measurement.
{"formula": "RbPtPb2", "space_group": "Cmcm", "property": "optical response and colour of a metal", "method": {"name": "r²SCAN", "program": "dft", "known_error": "In our tests on 21 metals, its reflectance near 633 nm missed the measured one by 4 percentage points in the median, but by 19 to 28 in copper, TiN and AuAl₂, and in an earlier test by 38 in VN."}, "notes": ["The spectrum is that of independent particles, without local fields or spin–orbit coupling. The free electrons' damping isn't calculated, but taken as 0.1 eV. The transitions between bands are smeared by 0.1 eV, and their lifetimes, which would smooth peaks and dips, are left out.", "A reflectance is a flat surface's at normal incidence, and the colour is that of its mirror reflection in daylight. They and ε are means over polarisations. The film is free-standing and has that mean ε, and the sunlight is AM1.5G. The sphere is far smaller than the wavelength, and a value for a range is a mean over photon energy. The dip is the lowest clear local minimum from 390 to 750 nm, and its place is only rough.", "The lowest plasmon is taken as the first energy at which ε₁ rises through zero with an ε₂ under 2, or under 5 if that zero is sharp. The strongest peak of energy loss can lie far higher. Over 8 eV ε₁ often grazes zero, so the plasmon can be many eV wide, and another zero could have counted. Its energy hasn't been tested against measurement."], "structure": {"cell": {"a": 4.505, "b": 13.303, "c": 8.131}, "sites": [["Rb", "4c", 0, 0.0447, 0.25], ["Pt", "4c", 0, 0.7747, 0.25], ["Pb", "8f", 0, 0.3348, 0.051]], "relaxed_in": "r²SCAN", "starting_structure": "a calculated one from the Alexandria database"}, "values": {"unscreened_plasma_energy_of_free_electrons_eV": 3.44, "least_unscreened_plasma_energy_over_polarisations_eV": 2.47, "polarisation_of_plasmon_and_onset": "along a", "lowest_plasmon_eV": 9.79, "interband_onset_eV": null, "reflectance_percent": {"450 nm": 42, "550 nm": 45, "633 nm": 44, "650 nm": 44}, "permittivity_at_633_nm": {"ε1": 2.7, "ε2": 16}, "dip_in_reflectance": {"wavelength_nm": 400, "reflectance_percent": 40}, "interband_ε2": {"0.5 eV": 27, "0.75 eV": 21, "1 eV": 16, "1.25 eV": 18, "1.5 eV": 15, "2 eV": 15, "3 eV": 9.5, "5 eV": 6.7}, "colour_CIELAB": {"L*": 72, "a*": 0, "b*": 2, "C*": 2}, "sunlight_absorbed_by_an_opaque_piece_percent": 53, "daylight_through_a_10_nm_film_percent": 33, "width_of_hyperbolic_range_eV": 0.0, "absorption_of_a_small_sphere_in_water_um2_per_um3": {"400 to 700 nm": 17, "700 to 1350 nm": 7.6}, "mean_interband_ε2_from_800_to_2500_nm": 19}, "ground_state": {"method": "r²SCAN", "program": "dft", "energy_above_hull_meV_per_atom": 0, "magnetic_order": "none"}, "notes_on_the_results": {"notes": ["The free electrons' plasma energy is 3.44 eV (4.0 along a, 2.5 along b and 3.7 along c). The plasmon is given for light polarised along a, where the crystal conducts best. That polarisation's ε₁ first rises through zero at 0.92 eV, but with an ε₂ of 18 that is too damped to count as a plasmon. The lowest zero that is sharp, or has little loss, is the plasmon at 9.79 eV.", "Up to 8 eV, the mean ε₂ of the transitions between bands has a local peak of 6.7 at 5.0 eV. For light polarised along a, the ε₂ of the transitions between bands is already over 1 at 0.3 eV, the lowest energy that is looked at, so no onset is given. A clear window, in which it stays under 1 just above the plasmon, is looked for only where the plasmon lies under 5 eV.", "At 633 nm, by axis, ε is 3.8 + 17i along a, 4.0 + 7.0i along b and 0.44 + 23i along c. Depending on the polarisation, it reflects 48% along a, 30% along b and 56% along c, a contrast of 26 points.", "The absorption of a small sphere of it in water has no strong, clear peak between 0.5 and 5 eV, but rises to 75 μm² per μm³ by 5 eV. The sphere's plasmon needs ε₁ near −3.5 and a small ε₂.", "From 1.98 eV to 5.04 eV, ε₁ is negative for one polarisation and positive for another, and that is the widest of several such stretches. But to count as hyperbolic it has to be larger in size than ε₂ in both, and no such range is 0.05 eV wide. Within that stretch it comes nearest at 4.28 eV, where ε is −3.9 + 5.8i along a, 3.3 + 5.8i along b and −3.9 + 6.0i along c."]}, "run_times": {"this_property": ["r²SCAN single point with independent-particle optics (8 atoms, 240 k-points, 60-point k-mesh for the optics, 133 bands, k·p interpolation between the k-points): 56 s on 4 vCPUs (Intel Xeon)."]}}